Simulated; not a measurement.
{"material": "amorphous SiO₂/largely crystalline HfO₂ with an oxide layer of 50% Li and 50% Ta", "family": "dipole layers between amorphous silica and largely crystalline hafnia", "design": {"dopant": "Li", "codopant": "Ta", "share": 50}, "added_cations_1e14_per_cm2": {"Li": 3.63, "Ta": 3.63}, "method": "Learned potentials made this structure. NEP89 quenched the two films, and PET-MAD relaxed them, and then, with every mass set to 25 u, melted the middle of the stack at 5000 K, held it at 3200 K for 4.5 ps, cooled it to 1400 K in 9 ps and then to 100 K, and relaxed it. r²SCAN at 500 eV (PAW, Γ point, dipole correction) then relaxed it for up to 12 steps, towards 0.12 eV/Å. Atoms tagged 0 stayed where the potentials put them, and those tagged 2 moved as one body. The undoped stacks' and crystalline oxides' values were calculated beforehand in the DFT code, with the same PAW files. A threshold shift is the vacuum step of a blank, which is the same stack with a layer of HfO₂, less this stack's.", "check_against_measurements": "This method missed its check: for six elements, differences between mean shifts were 0.32 V off, where 0.25 was allowed and predicting no change gives 0.44. That supports a large change's direction, and not its size. The other quantities are unchecked. No measured shift was compared for Li.", "limits": "There is no silicon channel, gate metal or fixed charge, and the layer was put at the interface by hand. The potentials have no explicit long-range electrostatics. PET-MAD's energies favour large dipoles more than r²SCAN's do, so it probably exaggerates differences between layers. The slab's free faces can set its gap. The melt's height is fixed by an assumed volume for each oxide, which the added thickness mostly repeats.", "note": "This is one small glass. Its step scatters from glass to glass by 0.6 to 1.2 V, depending on the layer, so only the mean of many is a prediction. A state's shares are as the DFT code divides it among the atoms, and another division would give other shares.", "zero_of_the_shifts": "The blank only adds HfO₂ to HfO₂, which should shift nothing, yet its vacuum step lies 0.26 ± 0.05 V from that of the stack with no layer, for an unknown cause. So the zero of these shifts is unsure by about that much, and those from the blank were mostly more negative than the measured ones.", "threshold_shift_of_all_cells_V": {"mean": -0.584, "standard_error": 0.069, "cells": 128, "mean_from_the_stack_with_no_layer": -0.319}, "r2SCAN": {"vacuum_step_hafnia_less_silica_eV": -0.824, "slab_gap_eV": 3.954, "highest_filled_state_shares": {"O": 0.94, "Si": 0.02, "Hf": 0.04, "Ta": 0.0, "Li": 0.0}, "lowest_empty_state_shares": {"O": 0.36, "Si": 0.02, "Hf": 0.04, "Ta": 0.58, "Li": 0.0}, "threshold_shift_V": -0.761, "largest_force_left_eV_per_angstrom": 0.087, "dopants": {"Li": {"effective_coordination_number": 2.97, "oxygen_bond_angstrom": 1.986, "share_of_its_oxygens_on_Si": 0.38, "share_of_its_oxygens_on_Hf": 0.69}, "Ta": {"effective_coordination_number": 4.92, "oxygen_bond_angstrom": 1.937, "share_of_its_oxygens_on_Si": 0.19, "share_of_its_oxygens_on_Hf": 0.76}}, "Si_O_Si_bridges": 44, "oxygens_on_one_Si": 8, "O_O_bonds": 0}, "structure_from_the_learned_potentials": {"cell_angstrom": [10.5, 10.5, 29.0], "elements": "O O Si O O O O Si O O O Si O O O Si O Si Si O O O O O O O Si O Si Si O O O Si O O Si O Si O Si O O O O Si O O Si O Si O O O O Si O O Si O O Si Si O O Si Si O Si Si O O O Hf O Hf O Hf Hf Hf Hf Hf O O O O O Hf O O O O O O O Hf O Hf O Hf O Hf O O Hf O Hf O Hf O O O Hf O O O O Hf O O O O O Hf O Hf Hf O O O Hf O Hf O O O O Hf O Hf O O O O O Ta O O O Li O O Li Ta O Li O O O O Li Ta O Ta", "tags": "01110110011110011111010011011001010100000110011000001100011110110000110111122212122222121112121122212221112212111122212212121121121111112222212111111111111111111111", "positions_angstrom": [[8.967, 6.445, 8.532], [7.328, 8.318, 15.859], [2.108, 4.234, 12.295], [4.788, 6.672, 10.25], [9.405, 0.626, 8.418], [7.35, 5.286, 12.2], [9.401, 5.185, 10.755], [9.169, 3.607, 6.663], [5.308, 5.463, 5.704], [3.07, 3.241, 13.121], [9.262, 6.849, 13.098], [8.591, 6.216, 11.746], [2.89, 5.652, 12.015], [7.286, 8.563, 8.296], [1.901, 3.538, 7.945], [10.484, 0.134, 12.404], [8.02, 10.024, 10.327], [2.052, 4.357, 9.338], [9.514, 10.247, 9.728], [2.592, 9.493, 9.92], [4.008, 9.13, 7.785], [3.66, 4.629, 9.386], [6.119, 5.39, 8.137], [0.86, 5.498, 9.205], [3.642, 0.313, 11.775], [8.913, 10.146, 12.672], [3.455, 10.267, 8.78], [9.22, 2.991, 14.252], [2.688, 9.515, 11.531], [6.698, 5.622, 6.585], [3.082, 10.198, 5.623], [10.425, 0.549, 10.815], [2.336, 0.606, 7.956], [7.472, 10.07, 11.834], [7.866, 4.524, 6.238], [0.316, 0.973, 13.698], [9.377, 0.523, 6.791], [7.292, 7.122, 6.229], [1.704, 3.716, 6.342], [3.676, 7.601, 5.489], [1.979, 0.696, 6.362], [1.216, 9.478, 12.314], [3.41, 8.172, 12.018], [3.804, 6.419, 7.669], [4.608, 0.813, 9.303], [4.65, 2.934, 12.938], [6.291, 0.632, 11.516], [8.884, 2.026, 6.339], [8.414, 7.812, 9.206], [9.402, 3.874, 8.248], [4.685, 5.792, 8.86], [0.396, 0.261, 6.214], [1.727, 3.668, 10.805], [5.473, 4.167, 13.595], [2.661, 4.949, 5.779], [9.754, 5.168, 9.153], [0.123, 4.007, 5.981], [0.883, 4.418, 13.361], [6.308, 5.52, 13.38], [5.14, 1.695, 13.797], [7.998, 7.4, 10.739], [7.172, 8.71, 6.662], [10.458, 3.912, 14.62], [4.817, 2.653, 11.33], [8.358, 9.813, 6.293], [4.127, 9.036, 6.168], [3.829, 6.07, 6.086], [2.122, 2.226, 5.786], [4.085, 6.735, 11.744], [4.853, 1.077, 10.942], [5.762, 9.239, 5.996], [9.816, 8.71, 9.303], [5.476, 4.112, 18.085], [5.691, 1.967, 15.716], [9.188, 1.769, 17.524], [3.859, 9.432, 21.976], [0.358, 5.551, 23.456], [2.106, 1.596, 23.079], [1.874, 6.003, 19.375], [7.355, 4.188, 21.986], [5.596, 5.694, 19.397], [2.108, 6.848, 23.084], [9.097, 5.598, 21.504], [7.359, 7.996, 23.511], [9.095, 0.347, 21.493], [0.357, 7.994, 23.507], [3.854, 9.799, 19.909], [0.357, 4.185, 21.981], [7.301, 4.426, 19.814], [3.765, 6.985, 19.341], [7.341, 9.644, 19.805], [5.61, 8.318, 21.695], [5.734, 6.9, 17.784], [2.106, 5.597, 21.501], [9.13, 4.252, 17.996], [9.669, 1.359, 15.409], [7.355, 2.743, 23.509], [7.357, 9.434, 21.976], [9.104, 3.072, 21.692], [9.055, 5.755, 19.368], [9.106, 8.318, 21.692], [0.356, 9.433, 21.978], [7.352, 0.301, 23.45], [0.412, 4.441, 19.818], [7.287, 8.282, 18.162], [0.109, 6.966, 19.417], [9.103, 1.597, 23.078], [5.605, 3.071, 21.695], [0.5, 8.943, 17.415], [5.608, 5.6, 21.502], [1.861, 7.336, 17.698], [7.488, 1.661, 19.603], [7.402, 3.069, 18.086], [5.147, 10.265, 15.462], [3.858, 0.298, 23.449], [2.109, 3.068, 21.69], [0.357, 2.741, 23.502], [9.13, 0.484, 19.307], [5.604, 0.348, 21.491], [3.858, 7.992, 23.506], [4.038, 1.819, 19.414], [2.107, 8.318, 21.692], [7.403, 6.952, 19.661], [5.609, 6.847, 23.089], [2.103, 1.998, 17.946], [2.206, 0.481, 19.374], [5.605, 1.594, 23.079], [7.719, 0.628, 15.113], [0.258, 1.73, 19.6], [0.349, 0.3, 23.449], [5.657, 0.424, 19.359], [0.504, 0.098, 16.305], [0.331, 3.119, 18.154], [8.59, 6.697, 17.319], [6.042, 1.419, 17.633], [0.534, 9.729, 19.513], [7.354, 5.551, 23.466], [9.106, 6.848, 23.088], [3.854, 2.74, 23.508], [3.857, 4.184, 21.983], [2.104, 0.345, 21.496], [2.137, 4.566, 17.847], [3.857, 5.55, 23.458], [3.776, 4.497, 19.848], [0.613, 2.967, 15.854], [8.836, 6.745, 15.447], [5.489, 9.345, 18.004], [10.217, 8.024, 15.534], [5.201, 6.616, 12.91], [5.591, 6.546, 15.983], [10.017, 5.295, 15.367], [6.676, 9.112, 12.907], [2.385, 6.109, 16.376], [6.663, 9.651, 14.749], [2.557, 9.726, 17.708], [2.114, 1.433, 16.098], [9.034, 9.419, 17.903], [3.983, 2.814, 16.355], [3.869, 7.388, 16.151], [7.085, 3.238, 16.109], [0.281, 7.91, 13.522], [3.849, 8.185, 17.792], [7.046, 6.022, 14.739], [3.675, 3.278, 18.2]]}, "structure_after_r2SCAN": {"cell_angstrom": [10.5, 10.5, 29.0], "elements": "O O Si O O O O Si O O O Si O O O Si O Si Si O O O O O O O Si O Si Si O O O Si O O Si O Si O Si O O O O Si O O Si O Si O O O O Si O O Si O O Si Si O O Si Si O Si Si O O O Hf O Hf O Hf Hf Hf Hf Hf O O O O O Hf O O O O O O O Hf O Hf O Hf O Hf O O Hf O Hf O Hf O O O Hf O O O O Hf O O O O O Hf O Hf Hf O O O Hf O Hf O O O O Hf O Hf O O O O O Ta O O O Li O O Li Ta O Li O O O O Li Ta O Ta", "tags": "01110110011110011111010011011001010100000110011000001100011110110000110111122212122222121112121122212221112212111122212212121121121111112222212111111111111111111111", "positions_angstrom": [[8.967, 6.445, 8.532], [7.181, 8.228, 15.611], [2.015, 4.187, 12.224], [4.75, 6.686, 10.234], [9.405, 0.626, 8.418], [7.222, 5.209, 12.042], [9.373, 5.149, 10.74], [9.169, 3.607, 6.663], [5.308, 5.463, 5.704], [2.929, 3.164, 13.065], [9.105, 6.808, 13.023], [8.478, 6.157, 11.664], [2.856, 5.58, 11.969], [7.286, 8.563, 8.296], [1.901, 3.538, 7.945], [10.556, 0.247, 12.356], [8.096, 9.992, 10.336], [2.049, 4.355, 9.322], [9.569, 10.231, 9.705], [2.582, 9.495, 9.911], [4.008, 9.13, 7.785], [3.654, 4.632, 9.377], [6.119, 5.39, 8.137], [0.86, 5.498, 9.205], [3.76, 0.212, 11.754], [8.945, 10.366, 12.69], [3.455, 10.267, 8.78], [9.049, 2.902, 13.962], [2.696, 9.502, 11.519], [6.698, 5.622, 6.585], [3.082, 10.198, 5.623], [10.487, 0.566, 10.752], [2.336, 0.606, 7.956], [7.521, 10.237, 11.797], [7.866, 4.524, 6.238], [0.448, 1.126, 13.597], [9.377, 0.523, 6.791], [7.292, 7.122, 6.229], [1.704, 3.716, 6.342], [3.676, 7.601, 5.489], [1.979, 0.696, 6.362], [1.222, 9.528, 12.294], [3.3, 8.107, 12.005], [3.804, 6.419, 7.669], [4.608, 0.813, 9.303], [4.504, 2.908, 12.822], [6.408, 0.844, 11.402], [8.884, 2.026, 6.339], [8.414, 7.812, 9.206], [9.402, 3.874, 8.248], [4.685, 5.792, 8.86], [0.396, 0.261, 6.214], [1.684, 3.608, 10.737], [5.29, 4.158, 13.471], [2.661, 4.949, 5.779], [9.754, 5.168, 9.153], [0.123, 4.007, 5.981], [0.745, 4.389, 13.209], [6.209, 5.444, 13.25], [5.068, 1.64, 13.572], [7.938, 7.364, 10.691], [7.172, 8.71, 6.662], [10.27, 3.823, 14.402], [4.668, 2.67, 11.219], [8.358, 9.813, 6.293], [4.127, 9.036, 6.168], [3.829, 6.07, 6.086], [2.122, 2.226, 5.786], [4.016, 6.704, 11.712], [4.885, 1.093, 10.911], [5.762, 9.239, 5.996], [9.839, 8.686, 9.291], [5.32, 4.028, 17.807], [5.567, 1.893, 15.493], [8.998, 1.688, 17.234], [3.703, 9.362, 21.657], [0.201, 5.481, 23.137], [1.95, 1.526, 22.76], [1.742, 5.92, 19.057], [7.198, 4.118, 21.667], [5.442, 5.622, 19.086], [1.951, 6.778, 22.765], [8.941, 5.529, 21.185], [7.203, 7.926, 23.191], [8.939, 0.278, 21.174], [0.201, 7.924, 23.187], [3.691, 9.724, 19.591], [0.2, 4.115, 21.662], [7.146, 4.362, 19.51], [3.621, 6.92, 19.016], [7.166, 9.575, 19.501], [5.454, 8.248, 21.376], [5.595, 6.809, 17.476], [1.95, 5.528, 21.181], [8.971, 4.17, 17.723], [9.446, 1.28, 15.187], [7.198, 2.673, 23.189], [7.2, 9.364, 21.657], [8.947, 3.002, 21.373], [8.91, 5.699, 19.067], [8.95, 8.248, 21.373], [0.2, 9.363, 21.658], [7.195, 0.231, 23.131], [0.284, 4.371, 19.502], [7.132, 8.201, 17.891], [-0.02, 6.896, 19.109], [8.946, 1.528, 22.759], [5.449, 3.002, 21.375], [0.345, 8.847, 17.164], [5.452, 5.53, 21.183], [1.725, 7.248, 17.381], [7.336, 1.593, 19.333], [7.246, 3.002, 17.836], [4.884, 10.144, 15.183], [3.702, 0.228, 23.13], [1.952, 2.999, 21.37], [0.201, 2.672, 23.182], [8.962, 0.407, 19.008], [5.448, 0.279, 21.171], [3.701, 7.923, 23.187], [3.861, 1.743, 19.106], [1.951, 8.249, 21.373], [7.238, 6.878, 19.387], [5.452, 6.777, 22.77], [1.941, 1.921, 17.616], [2.045, 0.414, 19.048], [5.448, 1.524, 22.76], [7.468, 0.544, 14.956], [0.102, 1.643, 19.283], [0.192, 0.231, 23.13], [5.477, 0.329, 19.065], [0.277, 0.016, 16.046], [0.176, 3.05, 17.861], [8.488, 6.646, 17.103], [5.885, 1.332, 17.377], [0.377, 9.65, 19.222], [7.197, 5.482, 23.147], [8.949, 6.779, 22.769], [3.697, 2.671, 23.189], [3.701, 4.115, 21.664], [1.948, 0.276, 21.177], [1.991, 4.498, 17.508], [3.7, 5.481, 23.139], [3.59, 4.431, 19.524], [0.389, 2.896, 15.644], [8.715, 6.681, 15.226], [5.331, 9.259, 17.7], [10.116, 7.95, 15.303], [5.155, 6.622, 12.858], [5.41, 6.41, 15.716], [9.835, 5.193, 15.171], [6.668, 9.176, 12.681], [2.231, 6.044, 16.041], [6.439, 9.561, 14.548], [2.391, 9.642, 17.399], [1.845, 1.348, 15.69], [8.868, 9.336, 17.632], [3.854, 2.776, 16.048], [3.73, 7.301, 15.822], [6.955, 3.162, 15.852], [0.137, 7.944, 13.408], [3.692, 8.105, 17.462], [6.957, 5.888, 14.602], [3.503, 3.199, 17.879]]}, "run_times": ["melt and quench of 2 cells with the learned potential PET-MAD, 64 runs (164 atoms): 1,994 to 6,087 s each on 4 vCPUs (AMD EPYC, Intel Xeon).", "r²SCAN relaxation, 128 runs (164 atoms): 133 to 857 s each on 16 vCPUs (AMD EPYC, Intel Xeon).", "HSE06 single point, 4 runs (164 atoms): 592 to 781 s each on 16 vCPUs (AMD EPYC, Intel Xeon)."]}